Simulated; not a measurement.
{"formula": "NaNb2O4(PO4)", "space_group": "P2_12_12_1", "property": "refractive index and optical absorption", "method": {"name": "r²SCAN by independent particles, moved to HSE06's gap, without excitons, local fields, phonons or spin–orbit coupling", "program": "dft", "known_error": "In our tests on 54 crystals with direct gaps over 1.2 eV, it missed the refractive index measured below the gap by 3% on average, while Abbe numbers were about a quarter too high, and absorption near the edge was often only half the measured."}, "notes": ["The onsets share the error of HSE06's gap. In our tests on 25 oxides of early transition metals to which it gave 2 to 4 eV, HSE06 missed the measured gap, mostly an edge of absorption, by 0.4 eV on average, and was usually too wide.", "Coordinates of k are in the reciprocal axes of the conventional cell.", "The remaining notes are on the crystal's structure and ground state.", "The gap in r²SCAN is typically 20 to 30% too narrow, by our tests."], "values": {"refractive_index_at_long_wavelengths": 1.95, "electronic_permittivity": 3.8, "refractive_index_at_589_nm": 2.01, "refractive_index_at_589_nm_by_polarisation": {"along a": 2.05, "along b": 2.03, "along c": 1.95}, "birefringence_at_long_wavelengths": 0.085, "birefringence_at_589_nm": 0.098, "abbe_number": 22, "onset_of_direct_absorption_at_1_per_μm_eV": 4.19, "onset_above_band_gap_eV": 0.23, "onset_of_direct_absorption_at_10_per_μm_eV": 4.63, "direct_absorption_at_589_nm_per_μm": 0, "efficiency_of_an_ideal_solar_cell_0.5_μm_thick_by_direct_absorption_percent": 0.0}, "structure": {"cell": {"a": 5.402, "b": 6.709, "c": 17.94}, "sites": [["Na", "4a", 0.2102, 0.0297, 0.2853], ["Nb", "4a", 0.2449, 0.2648, 0.6258], ["Nb", "4a", 0.2447, 0.9094, 0.4615], ["P", "4a", 0.2305, 0.4499, 0.8137], ["O", "4a", 0.0286, 0.5463, 0.0914], ["O", "4a", 0.0306, 0.0413, 0.6831], ["O", "4a", 0.0362, 0.9028, 0.8938], ["O", "4a", 0.0545, 0.7183, 0.5096], ["O", "4a", 0.0679, 0.3975, 0.3308], ["O", "4a", 0.225, 0.6206, 0.2325], ["O", "4a", 0.2475, 0.2656, 0.8635], ["O", "4a", 0.2498, 0.9048, 0.0402]], "relaxed_in": "r²SCAN", "starting_structure": "a measured one from the Crystallography Open Database"}, "ground_state": {"method": "r²SCAN", "program": "dft", "energy_above_hull_meV_per_atom": 0, "magnetic_order": "none"}, "notes_on_the_results": {"notes": ["Every transition is moved up by 1.01 eV, which makes the least direct gap 4.10 eV, as in HSE06. The band gap in HSE06 is 3.96 eV, and without phonons nothing is absorbed between the two.", "The transition across r²SCAN's least direct gap, at a point near k = (0, 0.41, 0), is weak: its Kane energy 2|p|²/m is 0.02 eV, as a mean over polarisations (0.04 along a, 0.02 along b and 0.01 along c). Several states lie at each end, and the Kane energy is summed over those at one end. The first transition at that point whose mean Kane energy is 1 eV or more lies 0.82 eV higher.", "Some polarisation reaches 1 per μm at 4.13 eV, and at 4.23 eV all of them do, a spread of 0.10 eV. By axis, it is first reached at 4.13 eV along a, 4.23 eV along b and 4.18 eV along c. In between, the strongest absorption falls back to 1.2 per μm, at 4.18 eV.", "Up to 11 eV, the mean ε₂, smoothed by 0.1 eV, has peaks of 4.1 at 5.2 eV and 5.6 at 6.5 eV.", "The remaining notes are on the crystal's structure and ground state.", "The crystal's relaxation began in space group P2_1 with 48 atoms in the primitive cell, and ended within 0.03 Å of the higher symmetry of space group P2_12_12_1."]}, "run_times": {"this_property": ["HSE06 single point with band energies (48 atoms, 18 k-points, bands at 9 k-points): 90 s on 32 vCPUs (AMD EPYC).", "r²SCAN single point with independent-particle optics (48 atoms, 32 k-points, 16-point k-mesh for the optics, 356 bands, k·p interpolation between the k-points): 1.7 min on 16 vCPUs (AMD EPYC).", "r²SCAN single point with independent-particle optics (48 atoms, 32 k-points, 1 k-point for the optics, 114 empty bands): 55 s on 16 vCPUs (AMD EPYC).", "Together these used 90 vCPU-minutes."]}}